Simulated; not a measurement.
{"material": "TaRu on ZnO(0001)", "family": "contacts to zinc oxide and gallium oxide", "design": {"semiconductor": "ZnO", "face": "(0001)", "contact": "TaRu"}, "name": "TaRu on ZnO(0001)", "semiconductor": "ZnO", "semiconductor_face": "(0001)", "contact": "TaRu", "contact_structure": "relaxed from COD 1523017", "contact_space_group": "P4/mmm", "spin": "none, so any magnetic order is left out", "terminating_element": null, "segregated_element": null, "method": "Periodic cells of alternating semiconductor and contact, each with two interfaces and its own orientation of the contact, which takes the strain. The learned potential PET-MAD chose each cell's endings and arrangement. Our DFT code then relaxed all but the semiconductor's middle in r²SCAN (PAW, 480 eV). A barrier joins r²SCAN's Fermi level to the bulk's HSE06 band edges through the electrostatic potential in that middle, with spin–orbit coupling in the valence edge. It is the named face's, and the interface energy is the mean of that face's and the opposite one's. The interface energy is against the bulk semiconductor and the strained contact, whose strain energy is the learned potential's, at the chemical potentials given, which are in the middle of any range that is left free, and against the pure element for any added atoms. That with no reservoir has each cell at the potentials that favour it least, of those that the two crystals allow. A relaxation has settled once its forces are under 0.12 eV/Å and the next step promises under 0.03 eV, or once they are under 0.35 eV/Å and two steps have gained under 0.03 eV.", "check_against_measurements": {"summary": "This method failed its comparison with measurements on such contacts. Against published electron barriers of 28 contacts on ZnO and β-Ga₂O₃, it was 0.57 eV off (root mean square), and 0.28 eV too low on average. The difference between two contacts was 0.75 eV off, which is worse than the 0.25 eV of predicting none, as it makes barriers vary with the metal far more than measured ones do. Compounds and interface energies are unchecked. That comparison came before the search was made to favour stoichiometric faces, and a rerun of most of its cases was still worse than predicting none. The calculated gaps of ZnO and β-Ga₂O₃ are only 2.50 and 4.19 eV, against a measured 3.35 (as quoted in Allen's thesis, University of Canterbury, 2008) and 4.88 (as quoted by Mock et al., Physical Review B 96, 245205, 2017), so hole barriers are probably too low. So these values are this method's, and aren't known to be a real contact's.", "properties": {}}, "notes": ["on this polar face the barrier is rough, as the potential's slope in the semiconductor's middle is followed in a straight line to the face", "every interface is clean and at 0 K; the search lets the outer 3 to 4 Å of each crystal mix, which for a reactive metal can take up most or all of the contact, as that may be only 11 Å thick", "the search is short and can miss the lowest arrangement, and the barriers have no image lowering or band bending", "the k-mesh is shifted to leave out the zone's centre, so states at a band's very edge aren't sampled; a negative barrier means that the Fermi level lies in the band, and its size is rough", "VASP supplied the band edges' small steps from the k-mesh to the true extrema, and the spin–orbit shift", "in choosing the cells, any more or less O than a stoichiometric face has was priced at whichever end of the semiconductor's range of chemical potentials favours it least", "the search could add or remove outer atoms, so the element that meets the contact needn't be the one that usually ends this face"], "caution": "Some of these results are doubtful; see the notes after them.", "electron_barrier_eV": -0.6, "hole_barrier_eV": 3.1, "hse06_band_gap_eV": 2.5, "interface_energy_J_per_m2": -1.1, "interface_energy_with_no_reservoir_J_per_m2": 0.5, "values_are": "means over the cells", "cells_without_a_result": 0, "barrier_standard_error_eV": 0.27, "barrier_standard_error_is": "from the 0.27 eV by which such a contact's cells usually scatter", "chemical_potentials_against_the_elements_eV": {"Zn": -1.64, "O": -1.64, "Ta": -0.35, "Ru": -0.35}, "cells": [{"contact_face": "(110)", "contact_strains_percent": [3.0, -3.3], "area_angstrom2": 72.7, "formula": "O71Ru31Ta35Zn63", "electron_barrier_eV": -0.6, "hole_barrier_eV": 3.1, "interface_energy_J_per_m2": -1.1, "rough_electron_barrier_at_the_opposite_face_eV": 0.49, "k_mesh": [6, 2, 1], "largest_force_eV_per_angstrom": 0.099, "relaxation_settled": true, "thickest_mixed_layer_angstrom": 0.7, "contact_atoms": 66, "contact_atoms_over_3.6_angstrom_from_the_semiconductors": 38, "structure_from_the_learned_potential": {"lattice_angstrom": [[0.0, 5.61, 0.0], [-12.955, 0.0, 0.0], [0.554, -0.931, 36.743]], "species": ["Ru", "Ru", "Ru", "Ta", "Ta", "Ta", "Ru", "Ta", "Ru", "Ta", "Ru", "Ru", "Ru", "O", "Ru", "Ta", "Ta", "Ta", "Ta", "Ta", "O", "O", "O", "O", "O", "O", "Zn", "Zn", "Zn", "Zn", "Zn", "Zn", "Zn", "O", "O", "O", "O", "O", "O", "O", "O", "Zn", "Zn", "Zn", "Zn", "Zn", "Zn", "Zn", "Zn", "O", "O", "O", "O", "O", "O", "O", "O", "Zn", "Zn", "Zn", "Zn", "Zn", "Zn", "Zn", "Zn", "O", "O", "O", "O", "O", "O", "O", "O", "Zn", "Zn", "Zn", "Zn", "Zn", "Zn", "Zn", "Zn", "O", "O", "O", "O", "O", "O", "O", "O", "Zn", "Zn", "Zn", "Zn", "Zn", "Zn", "Zn", "Zn", "O", "O", "O", "O", "O", "O", "O", "O", "Zn", "Zn", "Zn", "Zn", "Zn", "Zn", "Zn", "Zn", "O", "O", "O", "O", "O", "O", "O", "O", "Zn", "Zn", "Zn", "Zn", "Zn", "Zn", "Zn", "Zn", "Zn", "Zn", "Zn", "O", "Zn", "Zn", "O", "O", "O", "O", "O", "O", "Zn", "O", "Zn", "Zn", "O", "O", "O", "O", "O", "O", "Ta", "Ta", "Ta", "Ta", "Ta", "O", "O", "Ru", "Ru", "Ta", "Ta", "Ta", "Ru", "Ta", "Ru", "Ta", "Ru", "Ru", "Ru", "Ru", "Ru", "Ru", "Ru", "Ru", "Ta", "Ta", "Ta", "Ta", "Ta", "Ru", "Ru", "Ru", "Ru", "Ru", "Ta", "Ta", "Ta", "Ta", "Ta", "Ru", "Ru", "Ru", "Ru", "Ru", "Ta", "Ta", "Ta", "Ta", "Ta"], "cartesian_positions_angstrom": [[-8.398, -0.109, -14.721], [-3.044, 4.868, -14.729], [-0.748, 1.282, -14.69], [-0.505, 4.154, -14.645], [-11.065, 0.776, -14.581], [-8.37, 2.749, -14.584], [-10.883, 3.634, -14.612], [-3.388, 2.081, -14.58], [-5.978, 1.925, -14.638], [-5.641, 4.863, -14.495], [-9.616, 1.633, -12.665], [-1.63, 3.333, -12.609], [-7.124, 3.739, -12.575], [-3.293, 2.043, -12.537], [-12.313, 5.402, -12.53], [-7.144, 0.863, -12.341], [-2.099, 0.357, -12.246], [-9.661, 4.596, -12.192], [-12.194, 2.524, -12.18], [-4.442, 3.607, -11.897], [-4.036, 5.365, -11.41], [-6.586, 0.687, -10.56], [-2.052, 0.724, -10.332], [-4.509, 2.659, -10.308], [-9.674, 4.389, -10.321], [-11.953, 2.692, -10.307], [-9.831, 2.16, -10.198], [-1.581, 4.177, -10.133], [-6.529, 2.579, -10.066], [-7.657, 4.692, -10.031], [-11.632, 4.709, -10.019], [-0.157, 1.075, -9.948], [-4.02, 0.8, -9.62], [-9.719, 1.899, -8.287], [-1.609, 4.431, -8.199], [-4.778, 4.92, -8.258], [-6.484, 2.119, -8.157], [-7.985, 4.802, -8.129], [-0.059, 1.613, -8.067], [-11.36, 4.598, -8.092], [-3.356, 1.742, -7.953], [-9.709, -0.0, -7.606], [-4.808, 3.032, -7.594], [-11.415, 2.68, -7.558], [-6.373, 0.216, -7.545], [-1.681, 2.57, -7.5], [-8.155, 2.907, -7.502], [-3.122, 5.467, -7.352], [-0.052, 5.379, -7.371], [-9.72, 0.008, -5.612], [-11.346, 2.764, -5.581], [-6.473, 0.074, -5.565], [-8.131, 2.845, -5.546], [-3.207, -0.03, -5.437], [-4.865, 2.873, -5.578], [0.004, -0.069, -5.457], [-1.616, 2.751, -5.534], [-11.284, 4.627, -4.909], [0.003, 1.826, -4.898], [-8.084, 4.729, -4.923], [-9.721, 1.857, -4.908], [-4.896, 4.71, -4.891], [-6.477, 1.941, -4.919], [-1.613, 4.59, -4.86], [-3.286, 1.882, -4.918], [-11.336, 4.675, -2.929], [0.0, 1.87, -2.929], [-8.097, 4.675, -2.929], [-9.716, 1.87, -2.929], [-4.858, 4.675, -2.929], [-6.478, 1.87, -2.929], [-1.619, 4.675, -2.929], [-3.239, 1.87, -2.929], [-9.716, 0.0, -2.296], [-11.336, 2.805, -2.296], [-6.478, 0.0, -2.296], [-8.097, 2.805, -2.296], [-3.239, 0.0, -2.296], [-4.858, 2.805, -2.296], [0.0, 0.0, -2.296], [-1.619, 2.805, -2.296], [-9.716, 0.0, -0.316], [-11.336, 2.805, -0.316], [-6.478, 0.0, -0.316], [-8.097, 2.805, -0.316], [-3.239, 0.0, -0.316], [-4.858, 2.805, -0.316], [0.0, 0.0, -0.316], [-1.619, 2.805, -0.316], [-11.336, 4.675, 0.316], [0.0, 1.87, 0.316], [-8.097, 4.675, 0.316], [-9.716, 1.87, 0.316], [-4.858, 4.675, 0.316], [-6.478, 1.87, 0.316], [-1.619, 4.675, 0.316], [-3.239, 1.87, 0.316], [-11.336, 4.675, 2.296], [0.0, 1.87, 2.296], [-8.097, 4.675, 2.296], [-9.716, 1.87, 2.296], [-4.858, 4.675, 2.296], [-6.478, 1.87, 2.296], [-1.619, 4.675, 2.296], [-3.239, 1.87, 2.296], [-9.716, 0.0, 2.929], [-11.336, 2.805, 2.929], [-6.478, 0.0, 2.929], [-8.097, 2.805, 2.929], [-3.239, 0.0, 2.929], [-4.858, 2.805, 2.929], [0.0, 0.0, 2.929], [-1.619, 2.805, 2.929], [-9.729, 0.008, 4.897], [-11.336, 2.837, 4.949], [-6.5, -0.069, 4.943], [-8.119, 2.794, 4.923], [-3.245, -0.01, 4.969], [-4.84, 2.783, 4.925], [0.02, 0.05, 4.952], [-1.602, 2.824, 4.94], [-11.316, 4.705, 5.555], [0.016, 1.913, 5.564], [-8.176, 4.656, 5.523], [-9.739, 1.845, 5.523], [-4.868, 4.638, 5.489], [-6.491, 1.837, 5.384], [-1.575, 4.692, 5.491], [-3.208, 1.879, 5.492], [-6.581, 5.513, 7.874], [-9.757, 0.06, 8.542], [-1.657, 2.894, 8.163], [-6.462, 1.759, 7.364], [-3.269, 5.602, 7.87], [-11.235, 2.887, 8.05], [-11.286, 4.755, 7.558], [-8.233, 4.635, 7.541], [-9.71, 1.808, 7.509], [-1.577, 4.756, 7.523], [-12.957, 2.002, 7.627], [-3.2, 1.876, 7.524], [-12.895, 0.09, 8.062], [-4.886, 4.593, 7.6], [-4.91, 2.676, 8.057], [-8.065, 2.735, 7.953], [-7.55, 2.354, 9.85], [-4.968, 1.941, 9.955], [-10.649, 2.992, 10.041], [0.188, 0.117, 10.107], [-2.438, 3.636, 9.986], [-7.72, 5.029, 10.349], [-6.505, 0.885, 10.855], [-8.757, 3.326, 11.054], [-11.492, 1.436, 11.007], [-1.416, 4.847, 11.1], [-4.113, 3.214, 11.126], [-5.166, 4.824, 11.077], [-2.426, 0.878, 11.062], [-11.725, 4.208, 11.427], [-9.259, 0.42, 11.404], [-2.587, 1.151, 13.027], [-0.055, 3.038, 13.24], [-5.338, 4.772, 13.208], [-4.958, 1.976, 13.289], [-7.591, 1.621, 13.314], [-10.39, 2.373, 13.332], [-10.433, -0.405, 13.395], [-8.017, 4.366, 13.446], [-0.008, 0.318, 13.46], [-2.508, 3.925, 13.352], [-3.735, 0.189, 15.391], [-1.348, 2.105, 15.521], [-9.126, 0.726, 15.578], [-6.649, 2.919, 15.574], [-11.762, 4.058, 15.555], [-4.071, 3.036, 15.493], [-1.331, 4.886, 15.494], [-9.114, 3.472, 15.559], [-6.411, 0.147, 15.528], [-11.712, 1.369, 15.596], [-2.595, 3.868, 17.685], [-0.16, 0.201, 17.684], [-7.991, 4.479, 17.741], [-5.065, 1.65, 17.691], [-10.316, 2.558, 17.774], [-2.65, 1.076, 17.682], [0.009, 3.035, 17.797], [-7.653, 1.627, 17.713], [-5.286, 4.451, 17.678], [-10.472, -0.221, 17.728], [-1.459, 2.001, 19.876], [-11.594, 4.391, 19.897], [-6.673, 2.776, 19.913], [-3.756, 0.023, 19.859], [-9.11, 0.774, 19.912], [-1.306, 4.863, 19.918], [-11.761, 1.526, 19.937], [-6.385, -0.068, 19.938], [-4.075, 2.859, 19.894], [-9.106, 3.58, 19.928]]}, "structure_relaxed_in_r2scan": {"lattice_angstrom": [[0.0, 5.61, 0.0], [-12.955, 0.0, 0.0], [0.594, -0.921, 36.703]], "species": ["Ru", "Ru", "Ru", "Ta", "Ta", "Ta", "Ru", "Ta", "Ru", "Ta", "Ru", "Ru", "Ru", "O", "Ru", "Ta", "Ta", "Ta", "Ta", "Ta", "O", "O", "O", "O", "O", "O", "Zn", "Zn", "Zn", "Zn", "Zn", "Zn", "Zn", "O", "O", "O", "O", "O", "O", "O", "O", "Zn", "Zn", "Zn", "Zn", "Zn", "Zn", "Zn", "Zn", "O", "O", "O", "O", "O", "O", "O", "O", "Zn", "Zn", "Zn", "Zn", "Zn", "Zn", "Zn", "Zn", "O", "O", "O", "O", "O", "O", "O", "O", "Zn", "Zn", "Zn", "Zn", "Zn", "Zn", "Zn", "Zn", "O", "O", "O", "O", "O", "O", "O", "O", "Zn", "Zn", "Zn", "Zn", "Zn", "Zn", "Zn", "Zn", "O", "O", "O", "O", "O", "O", "O", "O", "Zn", "Zn", "Zn", "Zn", "Zn", "Zn", "Zn", "Zn", "O", "O", "O", "O", "O", "O", "O", "O", "Zn", "Zn", "Zn", "Zn", "Zn", "Zn", "Zn", "Zn", "Zn", "Zn", "Zn", "O", "Zn", "Zn", "O", "O", "O", "O", "O", "O", "Zn", "O", "Zn", "Zn", "O", "O", "O", "O", "O", "O", "Ta", "Ta", "Ta", "Ta", "Ta", "O", "O", "Ru", "Ru", "Ta", "Ta", "Ta", "Ru", "Ta", "Ru", "Ta", "Ru", "Ru", "Ru", "Ru", "Ru", "Ru", "Ru", "Ru", "Ta", "Ta", "Ta", "Ta", "Ta", "Ru", "Ru", "Ru", "Ru", "Ru", "Ta", "Ta", "Ta", "Ta", "Ta", "Ru", "Ru", "Ru", "Ru", "Ru", "Ta", "Ta", "Ta", "Ta", "Ta"], "cartesian_positions_angstrom": [[-8.439, -0.202, -14.699], [-3.054, 4.969, -14.629], [-0.611, 1.43, -14.61], [-0.581, 4.259, -14.532], [-10.985, 0.634, -14.505], [-8.382, 2.663, -14.592], [-10.993, 3.462, -14.577], [-3.423, 2.162, -14.544], [-5.975, 1.918, -14.675], [-5.669, 4.823, -14.592], [-9.539, 1.553, -12.624], [-1.63, 3.34, -12.529], [-7.122, 3.691, -12.578], [-3.32, 2.112, -12.526], [-12.317, 5.36, -12.483], [-7.059, 0.764, -12.362], [-2.108, 0.459, -12.169], [-9.62, 4.52, -12.153], [-12.226, 2.49, -12.123], [-4.448, 3.684, -11.858], [-4.052, 5.447, -11.387], [-6.526, 0.677, -10.549], [-2.071, 0.717, -10.248], [-4.528, 2.722, -10.277], [-9.684, 4.397, -10.282], [-11.912, 2.668, -10.267], [-9.756, 2.12, -10.209], [-1.568, 4.178, -10.123], [-6.568, 2.572, -10.114], [-7.647, 4.706, -10.043], [-11.644, 4.71, -10.014], [-0.162, 1.072, -9.918], [-4.067, 0.85, -9.622], [-9.704, 1.893, -8.273], [-1.602, 4.432, -8.172], [-4.779, 4.925, -8.221], [-6.489, 2.112, -8.161], [-7.977, 4.801, -8.113], [-0.065, 1.619, -8.02], [-11.358, 4.603, -8.067], [-3.37, 1.753, -7.926], [-9.702, -0.001, -7.618], [-4.826, 3.04, -7.614], [-11.403, 2.679, -7.58], [-6.378, 0.22, -7.547], [-1.69, 2.578, -7.499], [-8.148, 2.91, -7.508], [-3.11, 5.482, -7.365], [-0.045, 5.381, -7.362], [-9.717, 0.005, -5.601], [-11.345, 2.759, -5.577], [-6.473, 0.072, -5.549], [-8.131, 2.842, -5.536], [-3.204, -0.033, -5.432], [-4.872, 2.872, -5.568], [0.005, -0.074, -5.436], [-1.62, 2.746, -5.516], [-11.281, 4.621, -4.92], [0.004, 1.826, -4.91], [-8.082, 4.726, -4.934], [-9.722, 1.855, -4.919], [-4.891, 4.71, -4.902], [-6.478, 1.941, -4.926], [-1.614, 4.588, -4.865], [-3.294, 1.878, -4.932], [-11.336, 4.675, -2.929], [0.0, 1.87, -2.929], [-8.097, 4.675, -2.929], [-9.716, 1.87, -2.929], [-4.858, 4.675, -2.929], [-6.478, 1.87, -2.929], [-1.619, 4.675, -2.929], [-3.239, 1.87, -2.929], [-9.716, 0.0, -2.296], [-11.336, 2.805, -2.296], [-6.478, 0.0, -2.296], [-8.097, 2.805, -2.296], [-3.239, 0.0, -2.296], [-4.858, 2.805, -2.296], [0.0, 0.0, -2.296], [-1.619, 2.805, -2.296], [-9.716, 0.0, -0.316], [-11.336, 2.805, -0.316], [-6.478, 0.0, -0.316], [-8.097, 2.805, -0.316], [-3.239, 0.0, -0.316], [-4.858, 2.805, -0.316], [0.0, 0.0, -0.316], [-1.619, 2.805, -0.316], [-11.336, 4.675, 0.316], [0.0, 1.87, 0.316], [-8.097, 4.675, 0.316], [-9.716, 1.87, 0.316], [-4.858, 4.675, 0.316], [-6.478, 1.87, 0.316], [-1.619, 4.675, 0.316], [-3.239, 1.87, 0.316], [-11.336, 4.675, 2.296], [0.0, 1.87, 2.296], [-8.097, 4.675, 2.296], [-9.716, 1.87, 2.296], [-4.858, 4.675, 2.296], [-6.478, 1.87, 2.296], [-1.619, 4.675, 2.296], [-3.239, 1.87, 2.296], [-9.716, 0.0, 2.929], [-11.336, 2.805, 2.929], [-6.478, 0.0, 2.929], [-8.097, 2.805, 2.929], [-3.239, 0.0, 2.929], [-4.858, 2.805, 2.929], [0.0, 0.0, 2.929], [-1.619, 2.805, 2.929], [-9.717, 0.001, 4.88], [-11.346, 2.832, 4.933], [-6.49, -0.074, 4.904], [-8.104, 2.803, 4.899], [-3.258, -0.008, 4.947], [-4.826, 2.779, 4.906], [0.011, 0.051, 4.939], [-1.622, 2.813, 4.933], [-11.308, 4.711, 5.556], [0.003, 1.919, 5.588], [-8.148, 4.668, 5.572], [-9.719, 1.849, 5.515], [-4.879, 4.631, 5.54], [-6.479, 1.826, 5.398], [-1.597, 4.692, 5.498], [-3.224, 1.865, 5.561], [-6.551, 5.515, 8.104], [-9.763, 0.104, 8.522], [-1.685, 2.917, 8.216], [-6.446, 1.734, 7.334], [-3.284, 5.548, 7.997], [-11.227, 2.891, 8.034], [-11.3, 4.762, 7.539], [-8.211, 4.646, 7.542], [-9.699, 1.834, 7.474], [-1.586, 4.75, 7.504], [-12.981, 2.017, 7.643], [-3.201, 1.834, 7.597], [-12.908, 0.088, 8.048], [-4.871, 4.545, 7.58], [-4.945, 2.646, 8.131], [-8.024, 2.74, 7.968], [-7.654, 2.202, 9.836], [-5.071, 1.868, 9.994], [-10.71, 2.951, 10.018], [0.095, 0.112, 10.079], [-2.584, 3.9, 9.962], [-7.912, 4.87, 10.308], [-6.556, 0.666, 10.804], [-8.859, 3.197, 11.031], [-11.61, 1.421, 11.0], [-1.572, 5.09, 11.129], [-4.028, 2.968, 11.171], [-5.25, 4.648, 11.082], [-2.59, 1.14, 11.077], [-11.794, 4.191, 11.37], [-9.345, 0.404, 11.368], [-2.671, 1.23, 13.184], [-0.121, 3.121, 13.212], [-5.257, 4.601, 13.158], [-5.071, 1.813, 13.426], [-7.624, 1.51, 13.252], [-10.487, 2.324, 13.33], [-10.473, -0.483, 13.314], [-8.057, 4.261, 13.39], [-0.061, 0.37, 13.386], [-2.529, 4.01, 13.362], [-3.781, 0.13, 15.475], [-1.322, 2.189, 15.528], [-9.157, 0.66, 15.529], [-6.692, 2.801, 15.54], [-11.748, 4.135, 15.536], [-4.032, 2.98, 15.565], [-1.369, 5.024, 15.53], [-9.111, 3.41, 15.499], [-6.414, -0.05, 15.5], [-11.726, 1.394, 15.511], [-2.458, 4.063, 17.711], [0.007, 0.437, 17.715], [-7.967, 4.457, 17.732], [-5.279, 1.333, 17.682], [-10.442, 2.444, 17.727], [-2.732, 1.265, 17.749], [-0.057, 3.217, 17.739], [-7.779, 1.65, 17.687], [-5.214, 4.129, 17.722], [-10.414, -0.345, 17.699], [-1.267, 2.227, 19.917], [-11.679, 4.296, 19.891], [-6.69, 2.703, 19.883], [-3.778, -0.035, 19.877], [-9.167, 0.689, 19.906], [-1.324, 5.084, 19.957], [-11.697, 1.477, 19.97], [-6.4, -0.138, 19.853], [-3.983, 2.793, 19.862], [-9.104, 3.507, 19.917]]}}], "notes_on_the_results": {"notes": ["in cell 1 one or more of the contact's atoms have at least four O neighbours, as in their oxide, which the mixed layer's thickness can miss; the barrier is that of this reacted interface", "in cell 1 the two interfaces together hold much more O than the semiconductor's formula gives, as the search could add and remove atoms; a real contact with less O to draw on could have another barrier", "at electron barriers under 0.37 eV the Fermi level is inside r²SCAN's own conduction band, whose electrons may hold the barrier up", "a negative interface energy may mean that the two crystals gain by reacting, or may come from where a free chemical potential was put in its range. The barrier is that of the arrangements found, and another search could give a different one", "the search could add or remove atoms at the chemical potentials given, as if from a reservoir, and the interface energy includes what that gained; had the two crystals been their only source, with pure elements left over, the same cells would give 0.50 J/m², or less if those elements reacted in turn", "the learned potential has this contact's own cell up to 4% from r²SCAN's, so its choice of cells, and the strain energy that the interface energy rests on, are less sure"]}, "run_times": ["structure search with the learned potential PET-MAD, 2 runs (175 to 200 atoms): 985 to 1,382 s each on 16 vCPUs (AMD EPYC).", "r²SCAN relaxation in our DFT code (200 atoms): 859 s on 16 vCPUs (AMD EPYC).", "r²SCAN single point in our DFT code (200 atoms): 1,283 s on 16 vCPUs (AMD EPYC)."]}